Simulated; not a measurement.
{"formula": "Na2MnGe2Se6", "space_group": "I4/mcm", "property": "phonon spectrum", "method": {"name": "harmonic phonons by finite displacements in r²SCAN+rVV10", "program": "The DFT code for the forces and phonopy 4.13 for the interpolation, with our own scripts for the force constants and sums", "known_error": "In our tests of r²SCAN on magnetic insulators, mostly with a U, the highest optical frequency at Γ, without any longitudinal shift, was typically 1% from the measured one and at worst 35% (17 crystals), and the entropy, which lacks the spins' part, up to 22% too low (4)."}, "notes": ["The force constants are from frozen waves at 4 distinct wavevectors, on a superlattice that is at least 15 Å across.", "The LO–TO splitting is from Born charges and ε∞ found by perturbation theory with PBEsol+U, on the crystal as relaxed in PBEsol+U, with a U of 3.9 eV on Mn, so the longitudinal modes and the highest frequency are less sure than the rest.", "The sums over the modes are given whether or not the crystal survives to each temperature, and leave out anharmonicity, thermal expansion and the spins' part.", "An instability between the calculated wavevectors could be missed, as could a weak one to a uniform strain.", "The Debye temperature is that of a Debye spectrum with the same mean frequency, and can lie far from the usual one, which rests on the sound waves.", "The dispersion's lines are in the reciprocal axes of the conventional cell, and run from Γ up to the wave that doubles the primitive cell. A point with * is interpolated, which is least sure for the lowest branches, and can make a real mode imaginary. At ζ = 0 the longitudinal modes have their shift for that direction.", "Wavevectors q are in the reciprocal axes of the conventional cell.", "The remaining notes are on the crystal's structure and ground state.", "Without a U, the gap in r²SCAN+rVV10 of a compound with moments on an open d shell can be several times too narrow.", "r²SCAN+rVV10 can choose the wrong magnetic order, or give one to a crystal that really has none."], "values": {"has_imaginary_modes": false, "highest_frequency_cm-1": 314, "optical_frequencies_at_gamma_cm-1": [36, 36, 41, 49, 49, 51, 52, 52, 52, 60, 60, 63, 70, 80, 81, 86, 86, 90, 90, 92, 92, 98, 107, 107, 111, 113, 116, 116, 130, 134, 145, 145, 145, 145, 152, 156, 158, 158, 158, 158, 174, 187, 187, 187, 187, 191, 197, 204, 210, 221, 223, 223, 235, 273, 279, 279, 291, 294, 294, 295, 295, 305, 313], "frequencies_at_zone_boundary_cm-1": {"q = (0, 0, 1)": [19, 19, 23, 29, 29, 54, 54, 54, 54, 54, 58, 58, 60, 62, 62, 67, 75, 82, 88, 88, 90, 90, 90, 94, 97, 108, 108, 108, 114, 116, 117, 117, 121, 144, 144, 146, 146, 154, 158, 158, 158, 158, 172, 172, 187, 187, 187, 187, 192, 194, 207, 211, 223, 223, 225, 258, 280, 280, 281, 289, 289, 295, 298, 298, 303, 314], "q = (1/2, 1/2, 0)": [35, 35, 37, 38, 38, 47, 51, 52, 53, 54, 61, 62, 63, 65, 65, 65, 69, 72, 73, 80, 82, 88, 88, 88, 93, 112, 114, 114, 121, 122, 122, 123, 125, 135, 144, 150, 150, 154, 155, 156, 156, 164, 169, 180, 186, 186, 187, 187, 192, 197, 206, 211, 223, 223, 223, 240, 279, 281, 282, 285, 289, 291, 294, 296, 307, 309], "q = (1/2, 0, 1/2)": [35, 35, 39, 39, 42, 42, 46, 46, 53, 53, 55, 55, 62, 62, 68, 68, 75, 75, 82, 82, 91, 91, 96, 96, 103, 103, 105, 105, 112, 112, 118, 118, 138, 138, 148, 148, 152, 152, 155, 155, 158, 158, 173, 173, 187, 187, 188, 188, 194, 194, 207, 207, 224, 224, 232, 232, 281, 281, 284, 284, 292, 292, 297, 297, 307, 307]}, "dispersion_cm-1": {"(ζ, 0, 0)": {"ζ = 0": [0, 0, 0, 36, 36, 41, 49, 49, 51, 52, 52, 52, 60, 61, 63, 70, 80, 81, 86, 86, 90, 90, 92, 92, 98, 107, 107, 111, 113, 116, 117, 130, 134, 145, 145, 145, 145, 152, 156, 158, 158, 158, 172, 174, 187, 187, 187, 191, 195, 197, 204, 210, 221, 223, 223, 235, 273, 279, 286, 291, 294, 295, 295, 300, 305, 313], "ζ = 1/2*": [28, 36, 38, 39, 40, 42, 44, 50, 54, 54, 56, 57, 62, 64, 70, 70, 71, 77, 81, 82, 83, 91, 94, 97, 98, 104, 105, 111, 112, 117, 118, 121, 125, 146, 146, 149, 152, 153, 153, 155, 160, 160, 167, 177, 187, 187, 188, 189, 192, 196, 205, 211, 221, 224, 225, 240, 278, 284, 284, 284, 292, 294, 295, 298, 306, 308], "ζ = 1": [19, 19, 23, 29, 29, 54, 54, 54, 54, 54, 58, 58, 60, 62, 62, 67, 75, 82, 88, 88, 90, 90, 90, 94, 97, 108, 108, 108, 114, 116, 117, 117, 121, 144, 144, 146, 146, 154, 158, 158, 158, 158, 172, 172, 187, 187, 187, 187, 192, 194, 207, 211, 223, 223, 225, 258, 280, 280, 281, 289, 289, 295, 298, 298, 303, 314]}, "(ζ, ζ, 0)": {"ζ = 0": [0, 0, 0, 36, 36, 41, 49, 49, 51, 52, 52, 52, 60, 61, 63, 70, 80, 81, 86, 86, 90, 90, 92, 92, 98, 107, 107, 111, 113, 116, 117, 130, 134, 145, 145, 145, 145, 152, 156, 158, 158, 158, 172, 174, 187, 187, 187, 191, 195, 197, 204, 210, 221, 223, 223, 235, 273, 279, 286, 291, 294, 295, 295, 300, 305, 313], "ζ = 1/4*": [16, 21, 40, 41, 43, 45, 48, 49, 50, 50, 53, 59, 60, 62, 63, 69, 75, 78, 78, 83, 88, 89, 92, 95, 96, 103, 109, 112, 117, 117, 119, 126, 127, 141, 144, 150, 151, 154, 156, 156, 157, 163, 164, 177, 187, 187, 187, 191, 192, 197, 205, 210, 221, 223, 224, 237, 275, 281, 285, 288, 293, 293, 295, 299, 307, 309], "ζ = 1/2": [35, 35, 37, 38, 38, 47, 51, 52, 53, 54, 61, 62, 63, 65, 65, 65, 69, 72, 73, 80, 82, 88, 88, 88, 93, 112, 114, 114, 121, 122, 122, 123, 125, 135, 144, 150, 150, 154, 155, 156, 156, 164, 169, 180, 186, 186, 187, 187, 192, 197, 206, 211, 223, 223, 223, 240, 279, 281, 282, 285, 289, 291, 294, 296, 307, 309]}, "(0, 0, ζ)": {"ζ = 0": [0, 0, 0, 36, 36, 41, 49, 49, 51, 52, 52, 58, 60, 60, 63, 70, 80, 81, 86, 86, 90, 90, 92, 92, 98, 107, 107, 111, 113, 116, 116, 130, 135, 145, 145, 145, 145, 152, 156, 158, 158, 158, 158, 174, 187, 187, 187, 187, 191, 197, 204, 210, 223, 223, 235, 255, 273, 279, 279, 294, 294, 295, 295, 295, 305, 313], "ζ = 1/2*": [11, 11, 31, 34, 34, 36, 51, 51, 54, 54, 58, 59, 59, 59, 61, 62, 81, 83, 88, 88, 88, 92, 92, 96, 98, 107, 107, 109, 110, 115, 117, 117, 137, 144, 144, 145, 145, 148, 158, 158, 158, 158, 167, 173, 187, 187, 187, 187, 192, 194, 208, 209, 223, 223, 230, 256, 277, 280, 280, 291, 291, 295, 298, 298, 304, 313], "ζ = 1": [19, 19, 23, 29, 29, 54, 54, 54, 54, 54, 58, 58, 60, 62, 62, 67, 75, 82, 88, 88, 90, 90, 90, 94, 97, 108, 108, 108, 114, 116, 117, 117, 121, 144, 144, 146, 146, 154, 158, 158, 158, 158, 172, 172, 187, 187, 187, 187, 192, 194, 207, 211, 223, 223, 225, 258, 280, 280, 281, 289, 289, 295, 298, 298, 303, 314]}}, "density_of_states": {"bin_width_cm-1": 20, "percent_of_modes": [1, 6, 13, 9, 9, 10, 3, 12, 4, 9, 3, 6, 0, 1, 11, 3]}, "mean_frequency_cm-1": 145, "mean_frequency_by_element_cm-1": {"Na": 115, "Mn": 156, "Ge": 202, "Se": 135}, "debye_temperature_of_the_mean_frequency_K": 279, "widest_gap_cm-1": 15, "branch_groups": [{"branches": 50, "range_cm-1": [0, 197], "kinetic_energy_percent": {"Se": 58, "Na": 24}}, {"branches": 2, "range_cm-1": [204, 211], "kinetic_energy_percent": {"Se": 93}}, {"branches": 4, "range_cm-1": [221, 258], "kinetic_energy_percent": {"Se": 41, "Ge": 31, "Mn": 28}}, {"branches": 10, "range_cm-1": [273, 314], "kinetic_energy_percent": {"Ge": 59, "Se": 37}}], "zero_point_energy_meV_per_atom": 27.0, "vibrational_free_energy_meV_per_atom": {"50 K": 26, "100 K": 20, "200 K": -5, "298 K": -40, "600 K": -193, "1000 K": -454}, "vibrational_entropy_J_per_K_mol_atoms": {"50 K": 6.7, "100 K": 16.2, "200 K": 30.1, "298 K": 39.3, "600 K": 56.3, "1000 K": 68.9}, "isochoric_heat_capacity_J_per_K_mol_atoms": {"50 K": 10.0, "100 K": 17.3, "200 K": 22.3, "298 K": 23.7, "600 K": 24.6, "1000 K": 24.8}, "isochoric_specific_heat_at_298_K_J_per_g_K": 0.362, "mean_on_site_force_constant_N_per_m": {"Na": 21, "Mn": 98, "Ge": 218, "Se": 112}, "rms_displacement_along_one_axis_at_298_K_Å": {"Na": 0.249, "Mn": 0.15, "Ge": 0.125, "Se": 0.141}, "rms_displacement_along_one_axis_at_0_K_Å": {"Na": 0.092, "Mn": 0.055, "Ge": 0.044, "Se": 0.049}, "rms_displacement_by_axis_at_298_K_Å": {"Na": {"c": 0.349, "perpendicular to c": 0.179}, "Mn": {"c": 0.105, "perpendicular to c": 0.168}, "Ge": {"c": 0.104, "perpendicular to c": 0.135}, "Se": {"c": 0.126, "perpendicular to c": 0.147}}}, "structure": {"cell": {"a": 7.745, "c": 18.98}, "sites": [["Na", "8f", 0, 0, 0.1116], ["Mn", "4b", 0, 0.5, 0.25], ["Ge", "8g", 0, 0.5, 0.0848], ["Se", "8h", 0.1639, 0.6639, 0], ["Se", "16l", 0.1712, 0.6712, 0.3411]], "relaxed_in": "r²SCAN+rVV10", "starting_structure": "a measured one from the Crystallography Open Database"}, "ground_state": {"method": "r²SCAN+rVV10", "program": "dft", "energy_above_hull_meV_per_atom": 6, "magnetic_order": "antiferromagnetic"}, "notes_on_the_results": {"notes": ["The optical frequencies at Γ are without the shift of the longitudinal modes, which takes none above the highest.", "The zone's boundary is listed only where a wave doubles the cell. The softest mode there has 68% of its kinetic energy on Se and 24% on Ge, and moves the atoms mostly perpendicular to c.", "The forces are those of its calculated antiferromagnetic order at 0 K."]}, "run_times": {"this_property": ["r²SCAN+rVV10 single point, 48 runs (spin-polarised): from 44 s (44 atoms, 32 k-points) to 3.2 min (88 atoms, 16 k-points) on 16 vCPUs (AMD EPYC), summing to 96 min.", "PBEsol+U single point, 2 runs (44 atoms, spin-polarised): 17 s (18 k-points) and 20 s (32 k-points) on 16 vCPUs (AMD EPYC).", "PBEsol+U relaxation (44 atoms, 18 k-points, spin-polarised, 5 steps): 37 s on 16 vCPUs (AMD EPYC).", "PBEsol+U single point with band energies, 2 runs (44 atoms, 32 k-points, spin-polarised): 35 s (bands at 13 k-points) and 40 s (bands at 15 k-points) on 16 vCPUs (AMD EPYC).", "PBEsol+U DFPT permittivity and Born charges with their ground state (44 atoms, 16 k-points, further k-points of its own for the field's response, spin-polarised): 3.4 min on 16 vCPUs (AMD EPYC).", "phonopy, phonon spectrum and thermal properties from given force constants (22 atoms): 14 s on 4 vCPUs (Intel Xeon).", "phonopy, phonon density of states from given force constants (22 atoms): 5 s on 4 vCPUs (Intel Xeon).", "phonopy, phonon dispersion from given force constants (22 atoms): 3 s on 4 vCPUs (Intel Xeon).", "Together these used 27 vCPU-hours."]}}